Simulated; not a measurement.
{"formula": "Sb8Se3S9", "space_group": "P-1", "property": "point defect", "of": {"defect": "interstitial H"}, "method": {"name": "r²SCAN+rVV10 supercell at one k-point, searched from several starting structures in PBEsol, corrected for its size, and set against HSE06's band edges", "program": "VASP 6.6.1, with our DFT code for the band edges and the permittivity, and pydefect 0.10.1 for the correction", "known_error": "Hydrogen's levels were 0.07 eV from measured ones on average in eight semiconductors; formation energies were 0.5 eV off for Schottky and Frenkel pairs, nearly all in halides, and a like calculation of neutral oxygen vacancies was 0.8 eV off."}, "notes": ["Charges from +1 to −1 were calculated, in a supercell of 80 atoms whose images lie 12.2 Å apart. There, at one mean-value k-point, away from Γ, VASP relaxed twelve defect structures with PBEsol, and then, with r²SCAN+rVV10, the best at each charge that the defect held. A relaxation stops, often at its first step in the second functional, once it is predicted to gain under 4 meV more in the first or 8 meV in the second, and that gain is counted. One that runs out of steps may have up to 50 meV left. The size correction (after Kumagai and Oba) uses a static permittivity of 12 to 106 by axis.", "H₂ is taken as no richer than at 1000 K and 1 bar, and all else is at 0 K. Steam and hydrogen's other gaseous compounds are counted only as solids at 0 K, so in a crystal that hydrogen reduces easily the true formation energy is higher.", "Only its likeliest places were calculated, so a lower one may have been missed. Only the nearest neighbours are listed, so longer bonds may be left out.", "The remaining notes are on the crystal's structure and ground state.", "The gap in r²SCAN+rVV10 is typically 20 to 30% too narrow, by our tests."], "structure": {"cell": {"a": 7.746, "b": 11.295, "c": 12.222, "alpha": 90.31, "beta": 108.35, "gamma": 90}, "sites": [["Sb", "2i", 0.0511, 0.4671, 0.3536], ["Sb", "2i", 0.113, 0.3342, 0.9701], ["Sb", "2i", 0.1396, 0.8228, 0.5312], ["Sb", "2i", 0.2049, 0.96, 0.1508], ["Sb", "2i", 0.3083, 0.0334, 0.8532], ["Sb", "2i", 0.3606, 0.168, 0.473], ["Sb", "2i", 0.3928, 0.6721, 0.0293], ["Sb", "2i", 0.4448, 0.5336, 0.6462], ["Se", "2i", 0.0186, 0.1958, 0.7832], ["Se", "2i", 0.0961, 0.8691, 0.944], ["Se", "2i", 0.2711, 0.3048, 0.2863], ["S", "2i", 0.0633, 0.0613, 0.3783], ["S", "2i", 0.1461, 0.3757, 0.5458], ["S", "2i", 0.187, 0.5591, 0.1204], ["S", "2i", 0.2284, 0.6893, 0.7044], ["S", "2i", 0.3143, 0.4431, 0.8739], ["S", "2i", 0.3492, 0.6203, 0.4515], ["S", "2i", 0.3983, 0.1231, 0.0468], ["S", "2i", 0.4345, 0.9414, 0.6212], ["S", "2i", 0.4776, 0.8063, 0.2051]], "relaxed_in": "r²SCAN+rVV10", "starting_structure": "an ordered model of a disordered alloy, made by putting other elements into a structure from the Materials Project or the Crystallography Open Database and relaxing it with the learned potential PET-OMat"}, "values": {"host_band_gap_eV": 1.68, "stable_charges": [1, -1], "transition_levels": [{"charges": "+1/-1", "above_valence_band_eV": 1.1, "below_conduction_band_eV": 0.58}], "formation_energy_with_fermi_level_at_valence_band_top_eV": {"+1": 0.0, "-1": 2.2}, "formation_energy_with_fermi_level_in_mid_gap_eV": 0.84, "growth_for_these_energies": {"favours_the_defect": "most", "chemical_potentials_from_elements_at_0_K_eV": {"H": -0.71}, "in_equilibrium_with": ["H₂ gas at 1000 K and 1 bar"]}}, "ground_state": {"method": "r²SCAN+rVV10", "program": "our DFT code", "energy_above_hull_meV_per_atom": 4, "magnetic_order": "none"}, "notes_on_the_results": {"notes": ["Aligned by the mean electrostatic potential, HSE06's valence-band top lies 0.23 eV below r²SCAN+rVV10's, and its conduction-band bottom 0.16 eV above r²SCAN+rVV10's, whose gap is 1.29 eV with the supercell's settings. These values leave out spin–orbit coupling, which narrows the ground state's gap by 0.04 eV. Unless it is said below, a deep level stays put while those edges move, so its depth changes by that edge's shift.", "The level (+1/−1) takes more than one electron at once (negative U), and there the charge 0 lies 0.58 eV higher by a hydrogen-like estimate.", "At a charge of +1, it has 1 S at 1.36 Å. At a charge of −1, it has 1 Sb at 1.77 Å, and one Sb atom has moved 0.9 Å towards it."]}, "run_times": {"this_property": ["Our DFT code, r²SCAN single point, 2 runs (40 atoms): 12 s (12 k-points) and 31 s (45 k-points) on 16 vCPUs (AMD EPYC).", "Our DFT code, r²SCAN single point with band energies, 6 runs (40 atoms): from 18 s (12 k-points, bands at 15 k-points) to 62 s (12 k-points, bands at 69 k-points) on 16 vCPUs (AMD EPYC), summing to 3.8 min.", "Our DFT code, HSE06 single point with band energies (40 atoms, 6 k-points, bands at 5 k-points): 7.8 min on 32 vCPUs (AMD EPYC).", "Our DFT code, r²SCAN DFPT Γ-point phonons, permittivity and Born charges with their ground state (40 atoms, 24 k-points, further k-points of its own for the field's response): 13 min on 16 vCPUs (AMD EPYC).", "Our DFT code, r²SCAN DFPT Γ-point phonons with their ground state (40 atoms, 90 k-points): 33 min on 16 vCPUs (AMD EPYC).", "pydefect, finite-size charge corrections, 12 runs: 3 to 4 s each on 4 vCPUs (AMD EPYC), summing to 41 s.", "Its runs, timed or not, include those on the perfect crystal, and any on an element, but not those behind its hull of competing phases."]}}